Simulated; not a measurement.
{"formula": "Rb4Mg3F10", "space_group": "I4/mmm", "property": "band gap", "method": {"name": "HSE06, without phonons or spin–orbit coupling, but for the values that name the coupling", "program": "dft"}, "notes": ["Coordinates of k are in the reciprocal axes of the conventional cell."], "structure": {"cell": {"a": 4.057, "c": 30.031}, "sites": [["Rb", "4e", 0, 0, 0.2965], ["Rb", "4e", 0, 0, 0.4323], ["Mg", "2a", 0, 0, 0], ["Mg", "4e", 0, 0, 0.1353], ["F", "4c", 0, 0.5, 0], ["F", "4e", 0, 0, 0.0676], ["F", "4e", 0, 0, 0.2016], ["F", "8g", 0, 0.5, 0.1354]], "relaxed_in": "r²SCAN", "starting_structure": "a calculated one from the Alexandria database"}, "values": {"band_gap_eV": 8.9, "gap_type": "indirect", "valence_top_at": "zone-boundary point k = (0.5, 0.5, 0)", "conduction_bottom_at": "Γ", "least_direct_gap_eV": 9.02, "least_direct_gap_at": "Γ", "band_gap_with_spin_orbit_eV": 8.89}, "ground_state": {"method": "r²SCAN", "program": "dft", "energy_above_hull_meV_per_atom": 0, "band_gap_eV": 7.6, "magnetic_order": "none"}, "notes_on_the_results": {"notes": ["The gap with spin–orbit coupling is HSE06's, less the 0.01 eV that the coupling takes from the gap in r²SCAN on this structure."], "on_the_method": {"known_error": "In our tests on 19 halides to which it gave over 6 eV, HSE06 was 2 eV narrower than the measured gap on average."}}, "run_times": {"this_property": ["HSE06 single point with band energies (17 atoms, 25 k-points, bands at 4 k-points): 15 s on 16 vCPUs (AMD EPYC).", "r²SCAN+SOC single point with band energies (17 atoms, 49 k-points, with a search for the band edges over many further k-points): 13 s on 16 vCPUs (AMD EPYC).", "Together these used 7.5 vCPU-minutes.", "Of these, the runs added for a study of the band edges with spin–orbit coupling (methods run: r²SCAN+SOC) used 3.5 vCPU-minutes.", "A calculation may also rest on runs that weren't added for it."]}}